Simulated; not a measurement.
{"formula": "YSbO4", "space_group": "P2_1/c", "property": "relaxed structure and formation energy", "method": {"name": "r²SCAN", "program": "dft", "known_error": "On oxides and halides in our tests, it missed measured formation enthalpies by 0.07 eV per atom and volumes by 1% on average. Its competing phases and elements may have used any of our builds. Put on one zero, their energies agreed within 0.13 meV per atom in nine of ten, but about one magnetic run in fifty ended in another state."}, "notes": ["A learned potential took the relaxation's first steps, and DFT finished it. No distortion of lower symmetry was looked for, except any that an order of spins or orbitals brings, so the crystal may be unstable against one.", "The values with spin–orbit coupling rest on a further run, with no atom moved. All the others leave it out.", "The hull is built from a list of measured and predicted phases of these elements, in the same method. Most of those were relaxed by a learned potential and then loosely by DFT, which in a few left the potential's cell as it was.", "In our tests the cohesive energies of 22 transition metals missed by 0.4 eV per atom on average, and a compound carries its elements' errors in proportion.", "A label such as O1 counts that element's sites, in the structure's order.", "The formation energy is relative to hcp Y (ferromagnetic in r²SCAN, unlike the real metal; the moments lower that metal by about 40 meV per Y atom), rhombohedral Sb and O₂ molecules.", "The gap in r²SCAN is typically 20 to 30% too narrow, by our tests."], "caution": "Some of these results are doubtful; see the notes after them.", "structure": {"cell": {"a": 7.585, "b": 5.345, "c": 7.482, "beta": 98.85}, "sites": [["Y", "4e", 0.1457, 0.2253, 0.3903], ["Sb", "4e", 0.3368, 0.7313, 0.1935], ["O", "4e", 0.1144, 0.5237, 0.1745], ["O", "4e", 0.1776, 0.0095, 0.1203], ["O", "4e", 0.3304, 0.6213, 0.9395], ["O", "4e", 0.4338, 0.0929, 0.8068]], "relaxed_in": "r²SCAN", "before_relaxation": {"source": "a calculated one from the Alexandria database", "space_group": "P2_1/c", "cell": {"a": 7.68, "b": 5.4, "c": 7.574, "beta": 98.92}, "sites": [["Y", "4e", 0.1456, 0.2251, 0.3894], ["Sb", "4e", 0.3369, 0.732, 0.1931], ["O", "4e", 0.1141, 0.5244, 0.1748], ["O", "4e", 0.1774, 0.0115, 0.1202], ["O", "4e", 0.3286, 0.6192, 0.9388], ["O", "4e", 0.4326, 0.0936, 0.8071]]}}, "values": {"formation_energy_eV_per_atom": -2.629, "energy_above_hull_meV_per_atom": 0, "cohesive_energy_eV_per_atom": 5.63, "band_gap_eV": 3.33, "gap_is_direct": false, "least_direct_gap_eV": 3.43, "density_g_per_cm3": 6.09, "volume_Å3_per_atom": 12.49, "magnetic_order": "none", "formation_energy_with_spin_orbit_eV_per_atom": -2.622, "band_gap_with_spin_orbit_eV": 3.33, "least_direct_gap_with_spin_orbit_eV": 3.44, "dimensions_of_bonding": 3, "is_polar": false, "nearest_neighbours_Å": {"Sb–O": 1.94, "Y–O": 2.21}, "neighbours": {"Y": "8 O (7 at 2.21 to 2.56 and 1 at 2.88 Å)", "Sb": "6 O at 1.94 to 2.02 Å [SbO₆ octahedron, angles 79 to 98°]", "O1": "1 Sb at 2.01 Å and 3 Y (1 at 2.23, 1 at 2.26 and 1 at 2.55 Å)", "O2": "1 Sb at 1.94 Å and 3 Y (1 at 2.21, 1 at 2.37 and 1 at 2.88 Å)", "O3": "2 Sb at 1.98 and 2.01 Å (140° apart) and 1 Y at 2.32 Å", "O4": "2 Sb at 1.98 and 2.02 Å (132° apart) and 1 Y at 2.56 Å"}, "shortest_distances_of_other_pairs_Å": {"Y–Sb": 3.45, "Sb–Sb": 3.65, "Y–Y": 3.75}, "lowest_mixture_of_other_formulas": [{"formula": "YSb3O9", "space_group": "P2_1/m", "share_of_atoms": 0.542, "formation_energy_eV_per_atom": -1.992, "structure_is_by_analogy": true}, {"formula": "Y3SbO7", "space_group": "Cmcm", "share_of_atoms": 0.458, "formation_energy_eV_per_atom": -3.247, "structure_is_from": "the Materials Project"}], "energy_above_that_mixture_meV_per_atom": -61}, "notes_on_the_results": {"notes": ["In a separate calculation of its elastic constants at 0 K, a strain lowered the structure's energy, so it came out mechanically unstable. These values are for it undistorted.", "Through its 8 O, Y shares edges with 6 Y and 4 Sb, and corners with 2 Sb. Through its 6 O, Sb shares edges with 4 Y, and corners with 2 Y and 4 Sb (Sb–O–Sb 132 to 140°).", "Another structure of this formula, one from the Materials Project in space group P-1, is level with the crystal, and has nearly the same volume.", "The relaxed crystal is itself among the listed phases, one built by analogy with a form of DySbO₄.", "No moments survive from a start with parallel spins.", "The band gap is indirect, from a point near k = (0.27, 0, −0.52) to Γ. The least direct gap lies at Γ. Here k is in the reciprocal axes of the conventional cell."]}, "run_times": {"relaxation_and_ground_state": ["The learned potential PET-MAD, first guess at the structure, which DFT may not use (24 atoms): 13 s on 4 vCPUs (AMD EPYC).", "r²SCAN single point, 2 runs (24 atoms): 13 s (24 k-points) and 18 s (32 k-points, spin-polarised) on 4 vCPUs (AMD EPYC).", "r²SCAN single point (24 atoms, 120 k-points): 12 s on 16 vCPUs (AMD EPYC).", "r²SCAN relaxation (24 atoms, 32 k-points, 5 steps): 10 s on 16 vCPUs (AMD EPYC).", "r²SCAN single point with band energies (24 atoms, 32 k-points, bands at 92 k-points): 15 s on 16 vCPUs (AMD EPYC).", "r²SCAN single point with band energies, 2 runs (24 atoms, 32 k-points): 16 s (bands at 11 k-points) and 17 s (bands at 16 k-points) on 4 vCPUs (AMD EPYC).", "r²SCAN+SOC single point with band energies (24 atoms, 24 k-points, bands at 14 k-points): 19 s on 16 vCPUs (AMD EPYC).", "Together these used 20 vCPU-minutes."]}}